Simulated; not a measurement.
{"formula": "CaLaAuSe3", "space_group": "Cmcm", "property": "effective masses", "method": {"name": "r²SCAN+rVV10 without spin–orbit coupling or phonons, as the bare bands' conductivity masses, averaged over each edge's carriers at 300 K", "program": "The DFT code and BoltzTraP2 26.3.1", "known_error": "In our tests against HSE06 with spin–orbit coupling, r²SCAN's mean masses were 8% off for the electrons of 12 semiconductors and 13% off for the holes of nine, which were mostly too light."}, "notes": ["A carrier's mass is the harmonic mean over directions.", "The distance to the next band is the least at one k-point, among the states within 0.1 eV of the edge.", "Spin–orbit coupling on its heavy atoms can change the masses markedly.", "The remaining notes are on the crystal's structure and ground state.", "The gap in r²SCAN+rVV10 is typically 20 to 30% too narrow, by our tests."], "values": {"electron_mass_mₑ": 0.33, "electron_masses_by_direction_mₑ": {"along b": 0.3, "along a": 0.31, "along c": 0.38}, "electron_density_of_states_mass_mₑ": 0.31, "effective_density_of_conduction_states_at_300_K_per_cm3": 4.3e+18, "conduction_bottom_at": "Γ", "distance_to_the_next_conduction_band_eV": 0.26, "hole_mass_mₑ": 0.99, "hole_masses_by_direction_mₑ": {"along c": 0.6, "along a": 1.1, "along b": 2.0}, "hole_density_of_states_mass_mₑ": 1.1, "effective_density_of_valence_states_at_300_K_per_cm3": 2.9e+19, "valence_top_at": "Γ", "distance_to_the_next_valence_band_eV": 0.02}, "structure": {"cell": {"a": 4.12, "b": 13.526, "c": 11.038}, "sites": [["Ca", "4c", 0, 0.2387, 0.25], ["La", "4a", 0, 0, 0], ["Au", "4c", 0, 0.5275, 0.25], ["Se", "4c", 0, 0.9007, 0.25], ["Se", "8f", 0, 0.3481, 0.5716]], "relaxed_in": "r²SCAN+rVV10", "starting_structure": "a calculated one from the Alexandria database"}, "ground_state": {"method": "r²SCAN+rVV10", "program": "dft", "energy_above_hull_meV_per_atom": 129, "magnetic_order": "none"}, "run_times": {"this_property": ["r²SCAN+rVV10 single point with band energies, 6 runs (12 atoms, 40 k-points): from 15 s (bands at 42 k-points) to 35 s (bands at 248 k-points) on 16 vCPUs (AMD EPYC), summing to 2.3 min.", "BoltzTraP2, band interpolation and Boltzmann transport (12 atoms, 7 bands, 470 irreducible k-points): 16 s on 4 vCPUs (AMD EPYC).", "Together these used 38 vCPU-minutes."]}}